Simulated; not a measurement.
{"formula": "LaTaO4", "space_group": "P2_1/c", "property": "point defect", "of": {"defect": "La on Ta's site"}, "method": {"name": "DD-RSH-CAM supercell at one k-point, with the atoms held where r²SCAN left them after a search in PBEsol, and corrected for its size", "program": "VASP 6.6.1, with our DFT code for the band gap and the permittivities, and pydefect 0.10.1 for the correction", "known_error": "This sort of defect wasn't checked systematically, but donors' levels deeper than 0.1 eV were 0.4 eV from measured ones on average, and anion vacancies' 0.2 eV."}, "notes": ["Charges from +4 to −2 were calculated, in a supercell of 48 atoms whose images lie 9.5 Å apart. There, at one mean-value k-point, away from Γ, VASP relaxed 27 defect structures with PBEsol, and then, with r²SCAN, the best at each charge that the defect held. A relaxation stops, often at its first step in the second functional, once it is predicted to gain under 4 meV more in the first or 8 meV in the second, and that gain is counted. One that runs out of steps may have up to 50 meV left. The size correction (after Kumagai and Oba) uses a static permittivity of 28 to 120 by axis.", "This La has no valence electron left to give once the defect's charge is −2, so at 0 the further holes are on the host's atoms. Only the nearest neighbours are listed, so longer bonds may be left out.", "The remaining notes are on the crystal's structure and ground state.", "In a wide-gap oxide of Ti, V, Nb, Ta, Mo or W, the gap in r²SCAN is typically 0 to 15% below the measured edge of absorption, by our tests."], "caution": "Some of these results are doubtful; see the notes after them.", "values": {"host_band_gap_eV": 6.18, "stable_charges": [0, -2], "further_charges_may_be_stable": true, "transition_levels": [{"charges": "0/-2", "above_valence_band_eV": 2.23, "below_conduction_band_eV": 3.95}]}, "structure": {"cell": {"a": 7.67, "b": 5.576, "c": 7.822, "beta": 101.4}, "sites": [["La", "4e", 0.1552, 0.2275, 0.4027], ["Ta", "4e", 0.3329, 0.7344, 0.197], ["O", "4e", 0.1183, 0.5171, 0.1686], ["O", "4e", 0.1649, -0.01, 0.1368], ["O", "4e", 0.332, 0.6662, 0.9479], ["O", "4e", 0.4474, 0.083, 0.7894]], "relaxed_in": "r²SCAN", "starting_structure": "a measured one from the Crystallography Open Database"}, "ground_state": {"method": "r²SCAN", "program": "our DFT code", "energy_above_hull_meV_per_atom": 0, "magnetic_order": "none"}, "notes_on_the_results": {"notes": ["VASP then ran DD-RSH-CAM on four of the defect's structures and on the perfect cell, with the atoms held. Those are the states that were stable in r²SCAN or might become so, with any other spin that lay lowest in PBEsol but that neither of the two could hold, and the hybrid hasn't tested any other charge. The valence-band top is the perfect cell's highest level, moved by r²SCAN's step from its k-point to the true top, and the gap of 6.2 eV is DD-RSH-CAM's by our DFT code. These values leave out spin–orbit coupling, which narrows the ground state's gap by 0.05 eV. DD-RSH-CAM's share of exact exchange falls from 100% at short range to 21% at long range, which is the inverse of the crystal's electronic permittivity, and is half way between at 0.3 Å. Where a band edge is made of d levels whose shell isn't full, DD-RSH-CAM's gap can be far too wide: by 1 to 3 eV in the monoxides from MnO to NiO (Liu et al., 2020, J. Phys.: Condens. Matter 32, 015502). In our tests it is 0.7 eV too wide in TiO₂, whose shell is empty, and in LiCoO₂, whose cobalt has no moment, it is 6.5 eV where HSE06 gives 4.2.", "As the Fermi level rises through the gap, the defect's charge goes from 0 to −2. (0/−2) lies 2.23 eV above the valence-band top and 3.95 eV below the conduction-band bottom. It takes more than one electron at once (negative U), and there the charge −1 lies 0.16 eV higher. No positive state was found to be stable in the gap.", "Counting from the valence-band top, the study from r²SCAN's energies, in HSE06's gap of 5.0 eV, has (0/−1) at 1.27 eV; (−1/−2) at 1.39 eV. That puts (0/−1) 3.76 eV and (−1/−2) 3.64 eV below HSE06's conduction-band bottom. That study's energy at a charge of −1 isn't plain r²SCAN's, whose self-interaction tends to spread a carrier. The trapped hole's energy is taken from its orbital, as calculated in the same structure without that carrier.", "At a charge of −2, it has 6 O at 2.26 to 2.38 Å, where Ta had 6 O at 1.92 to 2.04 Å, and lies 0.3 Å off the site. At a charge of 0, it has 7 O at 2.29 to 2.62 Å, where Ta had 6 O at 1.92 to 2.04 Å, and lies 0.6 Å off the site, and 4 O atoms have moved 0.9 to 1.1 Å off their sites, and two O have formed a bond of 1.48 Å.", "At a charge of 0, DD-RSH-CAM leaves a force of 1.0 eV/Å, net of any in the perfect cell, on an atom, so that state might gain up to some tenths of an eV by relaxing. With self-interaction taken out, the study in r²SCAN traps a hole 1.39 eV from the valence-band top, at a charge of −1. Methods can differ by half an eV or more on such a carrier, even on one structure.", "Where La has a partly filled d or f shell, its levels are less sure, since its structures and spins come from semilocal functionals, and a hybrid too can misplace such a shell. At a charge of +1, r²SCAN's own state would be stable. It is left out, since this method can't put a further hole's energy on the same footing as the trapped first one's, so the defect may well turn positive."]}, "run_times": {"this_property": ["Our DFT code, r²SCAN DFPT permittivity and Born charges with their ground state (24 atoms, 32 k-points, further k-points of its own for the field's response): 34 s on 16 vCPUs (AMD EPYC).", "Our DFT code, RPA@r²SCAN dielectric matrix at one q-point with its ground state (24 atoms, 2 k-points, 1,368 empty bands, 150 eV screening cutoff): 27 s on 16 vCPUs (AMD EPYC).", "Our DFT code, DD-RSH-CAM single point (24 atoms, 18 k-points): 78 s on 16 vCPUs (AMD EPYC).", "Our DFT code, DD-RSH-CAM's screened stand-in single point with band energies (24 atoms, 18 k-points, bands at 5 k-points): 2.9 min on 16 vCPUs (Intel Xeon).", "Our DFT code, r²SCAN single point (24 atoms, 32 k-points): 9 s on 4 vCPUs (AMD EPYC 9R45).", "Our DFT code, HSE06 single point with band energies (24 atoms, 18 k-points, bands at 5 k-points): 2.4 min on 16 vCPUs (AMD EPYC).", "Our DFT code, r²SCAN single point with band energies (24 atoms, 54 k-points, bands at 4 k-points): 18 s on 4 vCPUs (Intel Xeon Platinum 8488C).", "Our DFT code, r²SCAN DFPT Γ-point phonons, permittivity and Born charges with their ground state (24 atoms, 32 k-points, further k-points of its own for the field's response): 7.3 min on 4 vCPUs (Intel Xeon Platinum 8488C).", "Our DFT code, r²SCAN DFPT Γ-point phonons with their ground state (24 atoms, 120 k-points): 90 s on 16 vCPUs (AMD EPYC).", "pydefect, finite-size charge corrections, 38 runs: 1 to 3 s each on 4 vCPUs (AMD EPYC), summing to 84 s.", "Its runs, timed or not, include those on the perfect crystal, and the semilocal search for the defect's structures."]}}